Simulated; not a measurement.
{"formula": "PbO", "space_group": "P4/nmm", "property": "point defect", "of": {"defect": "Sr on Pb's site"}, "method": {"name": "r²SCAN+rVV10 supercell at one k-point, searched from several starting structures in PBEsol, corrected for its size, and set against HSE06's band edges, with the energies of the states that are stable or nearly so from a larger supercell of 100 atoms", "program": "VASP 6.6.1, with our DFT code for the band edges and the permittivity, and pydefect 0.10.1 for the correction", "known_error": "This sort of defect wasn't checked systematically, but donors' levels deeper than 0.1 eV were 0.4 eV from measured ones on average, and anion vacancies' 0.6 eV; formation energies were 0.5 eV off for Schottky and Frenkel pairs, nearly all in halides, and a like calculation of neutral oxygen vacancies was 0.8 eV off; those tests had no larger supercell."}, "notes": ["Charges from +2 to −2 were calculated, in a supercell of 48 atoms whose images lie 10.2 Å apart. There, at one mean-value k-point, away from Γ, VASP relaxed 13 defect structures with PBEsol, and then, with r²SCAN+rVV10, the best at each charge that the defect held. A relaxation stops, often at its first step in the second functional, once it is predicted to gain under 4 meV more in the first or 8 meV in the second, and that gain is counted. One that runs out of steps may have up to 50 meV left. The size correction (after Kumagai and Oba) uses a static permittivity of 8.5 to 19.5 by axis.", "O₂ is taken as no richer than at 1000 K and 1 bar, and all else is at 0 K.", "An electron that might trap itself beside it wasn't sought. Only the nearest neighbours are listed, so longer bonds may be left out.", "The remaining notes are on the crystal's structure and ground state.", "The gap in r²SCAN+rVV10 is typically 20 to 30% too narrow, by our tests."], "caution": "Some of these results are doubtful; see the notes after them.", "structure": {"origin_choice": 2, "cell": {"a": 3.979, "c": 5.012}, "sites": [["Pb", "2c", 0.25, 0.25, 0.2363], ["O", "2a", 0.75, 0.25, 0]], "relaxed_in": "r²SCAN+rVV10", "starting_structure": "a measured one from the Crystallography Open Database"}, "values": {"host_band_gap_eV": 1.89, "stable_charges": [0], "transition_levels": [], "formation_energy_with_fermi_level_at_valence_band_top_eV": {"0": 0.71}, "formation_energy_with_fermi_level_in_mid_gap_eV": 0.71, "growth_for_these_energies": {"favours_the_defect": "most", "chemical_potentials_from_elements_at_0_K_eV": {"Sr": -3.54, "Pb": 0.0}, "in_equilibrium_with": ["solid SrO from the Materials Project"]}}, "ground_state": {"method": "r²SCAN+rVV10", "program": "our DFT code", "energy_above_hull_meV_per_atom": 0, "magnetic_order": "none"}, "notes_on_the_results": {"notes": ["Aligned by the mean electrostatic potential, HSE06's valence-band top lies 0.26 eV below r²SCAN+rVV10's, and its conduction-band bottom 0.13 eV above r²SCAN+rVV10's, whose gap is 1.50 eV with the supercell's settings. These values leave out spin–orbit coupling, which narrows the ground state's gap by 0.05 eV. Unless it is said below, a deep level stays put while those edges move, so its depth changes by that edge's shift.", "With r²SCAN+rVV10, VASP also relaxed the states that are stable or nearly so in a larger supercell, of 100 atoms whose images lie 12.9 Å apart, and corrected them likewise. That changed their energies by +0.01 eV at 0. The results include those changes, while the structures and any other state's energy are the first cell's. Counting from the valence-band top, the first cell alone gave no level in the gap.", "The defect is neutral at every Fermi level, with no level in the gap.", "At a charge of 0, it has 4 O at 2.41 Å, where Pb had 4 O at 2.32 Å.", "With the Fermi level at the valence-band top, the formation energy is 2.29 eV at a charge of +2. By these runs that charge is never stable, and in a larger cell the defect may not keep it."]}, "run_times": {"this_property": ["Our DFT code, r²SCAN single point, 2 runs (4 atoms): 4 s (108 k-points) and 4 s (490 k-points) on 4 vCPUs (Intel Xeon).", "Our DFT code, r²SCAN single point with band energies, 3 runs (4 atoms): from 3 s (108 k-points, bands at 89 k-points) to 5 s (216 k-points, bands at 4 k-points) on 4 vCPUs, summing to 12 s.", "Our DFT code, HSE06 single point with band energies (4 atoms, 108 k-points, bands at 1 k-point): 11 s on 16 vCPUs (AMD EPYC).", "Our DFT code, r²SCAN DFPT Γ-point phonons, permittivity and Born charges with their ground state (4 atoms, 192 k-points, further k-points of its own for the field's response): 22 s on 4 vCPUs (AMD EPYC).", "pydefect, finite-size charge corrections, 13 runs: 2 to 3 s each on 4 vCPUs (AMD EPYC), summing to 31 s.", "Its runs, timed or not, include those on the perfect crystal, and any on an element, but not those behind its hull of competing phases."]}}